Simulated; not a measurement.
{"material": "amorphous SiO₂/largely crystalline HfO₂ with an oxide layer of Tc, at 10.9×10¹⁴ cations/cm²", "family": "thinner and thicker dipole layers between amorphous silica and largely crystalline hafnia", "design": {"dopant": "Tc", "codopant": null, "share": 50, "cations": 12}, "added_cations_1e14_per_cm2": {"Tc": 10.88}, "method": "Learned potentials made this structure. NEP89 quenched the two films, and PET-MAD relaxed them, and then, with every mass set to 25 u, melted the middle of the stack at 5000 K, held it at 3200 K for 4.5 ps, cooled it to 1400 K in 9 ps and then to 100 K, and relaxed it. r²SCAN at 500 eV (PAW, Γ point, dipole correction) then relaxed it for up to 12 steps, towards 0.12 eV/Å. Atoms tagged 0 stayed where the potentials put them, and those tagged 2 moved as one body. The undoped stacks' and crystalline oxides' values were calculated beforehand in the DFT code, with the same PAW files. A threshold shift is the vacuum step of a blank, which is the same stack with a layer of HfO₂, less this stack's. In trials with Tc alone, at eight cations a cell, no chain of bonds joined the silica to the hafnia in 8 of 11 cells. The shift of such a cell is that of two separate faces with the oxide between them, and not of a bonded gate stack. The blank's layer has as many cations as this one. What HSE06 adds to the blank is taken from a blank with eight. No cell was tested for whether bonds still join the silica to the hafnia.", "check_against_measurements": "At this dose the method failed its check. With La, Al and Y, mean shifts from the blank were 0.37 V off, where predicting no shift gives 0.29, though the three came out in the measured order. From the stack with no layer, which wasn't the check's zero, they were 0.20 V off. The measured values were interpolated or scaled from other doses, and the other elements and quantities are unchecked at this one. No measured shift was compared for Tc.", "limits": "There is no silicon channel, gate metal or fixed charge, and the layer was put at the interface by hand. The potentials have no explicit long-range electrostatics. PET-MAD's energies favour large dipoles more than r²SCAN's do, so it probably exaggerates differences between layers. The slab's free faces can set its gap. The melt's height is fixed by an assumed volume for each oxide, which the added thickness mostly repeats.", "note": "This is one small glass. Its step scatters from glass to glass by 0.6 to 1.2 V, depending on the layer, so only the mean of many is a prediction. A state's shares are as the DFT code divides it among the atoms, and another division would give other shares.", "zero_of_the_shifts": "The blank only adds HfO₂ to HfO₂, which should shift nothing, yet its vacuum step lies 0.41 ± 0.05 V from that of the stack with no layer, for an unknown cause. So the zero of these shifts is unsure by about that much, and those from the blank were mostly more negative than the measured ones.", "left_out_of_the_mean_because": "the gap was under 0.2 eV", "r2SCAN": {"vacuum_step_hafnia_less_silica_eV": 0.39, "slab_gap_eV": 0.013, "highest_filled_state_shares": {"O": 0.94, "Si": 0.0, "Hf": 0.05, "Tc": 0.0}, "lowest_empty_state_shares": {"O": 0.46, "Si": 0.02, "Hf": 0.0, "Tc": 0.53}, "threshold_shift_V": -2.313, "largest_force_left_eV_per_angstrom": 2.261, "dopants": {"Tc": {"effective_coordination_number": 3.87, "oxygen_bond_angstrom": 1.715, "share_of_its_oxygens_on_Si": 0.14, "share_of_its_oxygens_on_Hf": 0.31}}, "Si_O_Si_bridges": 44, "oxygens_on_one_Si": 8, "O_O_bonds": 0}, "structure_from_the_learned_potentials": {"cell_angstrom": [10.5, 10.5, 35.0], "elements": "O O O O O O Si O Si Si Si O O O O O Si Si Si O O O O O O Si Si Si O O O Si O O O O Si O O O O Si O O O O Si Si O O Si Si O O Si O O O O O Si Si Si Si O O O Si O O O Si O O Hf O O Hf Hf Hf O O O Hf O O O O Hf O O O Hf O O Hf O O O O Hf O Hf O O Hf O O O O O O Hf Hf Hf O Hf Hf O O O Hf Hf O Hf O O O Hf O Hf O O O O O O O O Hf Hf O O Hf O Tc O Tc O Tc Tc O O Tc O O O O O Tc O O O O Tc O O O Tc O O O O O O O Tc O O O O O O O O O O O O O O O Tc O O Tc Tc O", "tags": "010001100100101110101101100111011110100001101111011100001100000110101010222211121121122122122121222111221222211122111111122211121211212121222211111111111111111111111111111111111111111111111111111111", "positions_angstrom": [[2.609, 7.785, 8.108], [3.686, 9.226, 14.375], [5.663, 5.964, 8.325], [4.306, 8.141, 6.16], [8.296, 1.01, 5.997], [7.764, 8.096, 11.867], [8.649, 1.606, 11.491], [8.242, 5.737, 7.32], [5.286, 4.387, 8.259], [9.697, 4.328, 11.473], [10.488, 8.053, 6.274], [6.395, 3.799, 7.25], [5.818, 1.118, 15.139], [2.153, 3.563, 5.54], [5.419, 3.8, 9.753], [1.074, 9.649, 9.495], [1.773, 5.593, 10.85], [8.825, 5.439, 5.834], [1.265, 8.091, 8.981], [3.838, 4.085, 7.597], [4.94, 1.232, 9.984], [3.263, 5.569, 11.485], [0.274, 1.742, 5.83], [7.323, 2.238, 10.737], [5.878, 9.672, 12.779], [6.728, 1.001, 6.327], [0.624, 3.317, 6.074], [6.408, 3.99, 18.128], [7.757, 6.872, 9.602], [9.738, 0.861, 10.565], [6.477, 1.127, 7.955], [5.794, 0.172, 9.095], [3.534, 1.071, 16.704], [6.728, 9.882, 10.192], [5.008, 2.596, 12.103], [6.797, 8.0, 7.344], [0.807, 3.424, 9.167], [1.538, 8.068, 5.756], [9.853, 0.628, 8.024], [2.889, 5.972, 6.085], [6.051, 10.086, 5.903], [4.551, 6.215, 12.197], [1.255, 1.86, 9.312], [4.785, 4.361, 5.18], [3.501, 10.351, 12.018], [1.913, 4.467, 9.697], [4.352, 9.221, 12.896], [0.262, 0.567, 9.355], [9.567, 6.902, 5.536], [9.909, 3.799, 9.937], [7.152, 9.606, 11.766], [7.518, 6.628, 11.175], [9.976, 4.324, 5.504], [4.895, 9.647, 8.225], [7.15, 6.618, 8.137], [6.222, 2.207, 5.343], [4.396, 3.53, 15.493], [1.321, 7.052, 10.244], [7.487, 4.775, 5.071], [0.604, 3.731, 7.628], [3.409, 4.463, 6.063], [5.507, 8.925, 6.906], [6.265, 3.812, 5.629], [5.742, 2.502, 10.621], [4.149, 7.783, 12.252], [0.049, 7.833, 7.926], [9.295, 2.92, 12.248], [2.859, 7.511, 6.525], [8.526, 5.446, 11.658], [9.984, 9.557, 5.925], [8.076, 0.325, 12.327], [9.77, 0.587, 6.418], [8.825, 3.584, 27.915], [1.832, 8.835, 27.922], [7.075, 10.249, 28.4], [3.575, 1.189, 29.929], [0.235, 2.913, 25.864], [4.919, 7.481, 22.558], [4.498, 3.995, 20.899], [5.327, 2.336, 29.503], [5.833, 8.64, 23.982], [3.421, 5.302, 26.348], [3.581, 8.88, 29.88], [10.394, 9.733, 24.504], [9.725, 5.035, 15.529], [1.828, 6.114, 28.112], [7.078, 6.44, 29.924], [0.131, 5.534, 26.341], [7.077, 4.999, 28.399], [1.828, 3.586, 27.918], [4.573, 5.553, 22.07], [5.33, 3.582, 27.916], [3.576, 10.248, 28.404], [7.108, 6.649, 26.242], [8.827, 8.833, 27.918], [5.171, 1.804, 26.013], [0.079, 6.44, 29.927], [5.326, 0.862, 28.115], [7.078, 1.19, 29.925], [8.843, 0.735, 24.522], [0.198, 4.498, 24.527], [1.914, 5.625, 24.343], [8.826, 2.337, 29.5], [3.578, 3.631, 29.874], [3.515, 2.853, 25.386], [1.829, 7.584, 29.504], [1.828, 0.863, 28.114], [0.077, 1.191, 29.927], [3.579, 6.438, 29.925], [3.619, 0.501, 26.381], [2.766, 0.917, 21.987], [6.491, 7.415, 21.2], [0.077, 10.25, 28.403], [3.578, 4.999, 28.399], [9.036, 7.037, 25.74], [4.874, 6.445, 24.383], [1.928, 1.486, 25.671], [3.775, 4.728, 24.414], [7.229, 5.495, 23.146], [6.283, 3.204, 22.278], [7.113, 2.06, 26.512], [5.328, 7.586, 29.5], [1.827, 2.336, 29.502], [0.076, 8.881, 29.878], [5.552, 7.903, 25.886], [3.568, 8.024, 26.047], [3.384, 10.423, 19.458], [8.827, 0.86, 28.112], [2.021, 6.891, 26.087], [5.326, 8.834, 27.916], [7.077, 10.194, 24.272], [6.651, 9.823, 26.211], [5.328, 6.111, 28.11], [8.88, 2.453, 15.293], [7.075, 8.882, 29.875], [6.165, 4.16, 19.658], [7.077, 3.633, 29.877], [3.407, 3.483, 22.702], [0.074, 3.632, 29.874], [0.077, 5.0, 28.4], [8.828, 7.586, 29.503], [8.828, 6.112, 28.113], [0.408, 8.085, 25.665], [9.02, 1.888, 26.144], [8.571, 3.406, 24.404], [7.045, 3.918, 23.63], [9.095, 8.116, 20.342], [1.566, 3.036, 21.983], [8.684, 2.379, 21.879], [3.503, 6.936, 18.998], [4.827, 1.989, 16.178], [4.661, 7.577, 17.956], [5.664, 5.062, 17.122], [1.524, 7.906, 21.893], [0.602, 1.915, 21.168], [5.831, 3.95, 24.889], [1.41, 9.1, 16.221], [1.465, 7.344, 14.106], [3.492, 6.129, 15.924], [8.447, 3.99, 15.789], [5.791, 2.514, 17.635], [4.893, 9.656, 21.687], [1.405, 9.161, 20.792], [1.688, 0.084, 24.386], [7.516, 7.855, 19.804], [7.968, 3.948, 17.57], [7.477, 10.389, 22.109], [6.931, 9.268, 19.083], [5.024, 5.649, 15.482], [5.896, 7.065, 15.362], [8.574, 8.656, 24.641], [3.778, 5.216, 19.252], [2.966, 8.02, 22.943], [0.508, 4.385, 22.223], [9.39, 5.915, 24.199], [4.949, 1.867, 20.611], [3.437, 1.645, 12.431], [3.211, 1.678, 14.092], [1.349, 6.448, 21.069], [2.134, 2.387, 11.713], [5.99, 6.125, 11.459], [1.342, 2.635, 23.762], [3.724, 7.678, 20.551], [10.176, 10.451, 22.448], [0.238, 8.093, 23.021], [7.06, 4.509, 14.91], [1.984, 7.228, 18.359], [0.607, 5.06, 11.882], [0.035, 0.338, 26.347], [5.786, 1.192, 24.268], [4.708, 5.475, 13.635], [2.538, 3.415, 20.498], [8.911, 0.728, 21.542], [9.052, 0.516, 19.886], [7.523, 6.604, 18.65], [1.838, 8.901, 14.62], [4.009, 0.432, 20.933], [1.01, 10.005, 13.65]]}, "structure_after_r2SCAN": {"cell_angstrom": [10.5, 10.5, 35.0], "elements": "O O O O O O Si O Si Si Si O O O O O Si Si Si O O O O O O Si Si Si O O O Si O O O O Si O O O O Si O O O O Si Si O O Si Si O O Si O O O O O Si Si Si Si O O O Si O O O Si O O Hf O O Hf Hf Hf O O O Hf O O O O Hf O O O Hf O O Hf O O O O Hf O Hf O O Hf O O O O O O Hf Hf Hf O Hf Hf O O O Hf Hf O Hf O O O Hf O Hf O O O O O O O O Hf Hf O O Hf O Tc O Tc O Tc Tc O O Tc O O O O O Tc O O O O Tc O O O Tc O O O O O O O Tc O O O O O O O O O O O O O O O Tc O O Tc Tc O", "tags": "010001100100101110101101100111011110100001101111011100001100000110101010222211121121122122122121222111221222211122111111122211121211212121222211111111111111111111111111111111111111111111111111111111", "positions_angstrom": [[2.609, 7.785, 8.108], [3.702, 9.642, 14.465], [5.663, 5.964, 8.325], [4.306, 8.141, 6.16], [8.296, 1.01, 5.997], [7.767, 8.15, 11.853], [8.564, 1.65, 11.487], [8.242, 5.737, 7.32], [5.286, 4.387, 8.259], [9.581, 4.403, 11.445], [10.488, 8.053, 6.274], [6.395, 3.799, 7.25], [6.234, 1.938, 15.855], [2.153, 3.563, 5.54], [5.386, 3.81, 9.754], [1.051, 9.691, 9.485], [1.692, 5.67, 10.892], [8.825, 5.439, 5.834], [1.26, 8.129, 8.978], [3.838, 4.085, 7.597], [4.874, 1.248, 9.941], [3.151, 5.759, 11.593], [0.274, 1.742, 5.83], [7.188, 2.242, 10.811], [5.869, 9.716, 12.788], [6.728, 1.001, 6.327], [0.624, 3.317, 6.074], [6.111, 5.358, 18.5], [7.727, 6.897, 9.604], [9.63, 0.898, 10.529], [6.477, 1.127, 7.955], [5.767, 0.2, 9.101], [3.822, 2.029, 17.181], [6.702, 9.93, 10.206], [4.827, 2.71, 12.083], [6.797, 8.0, 7.344], [0.767, 3.481, 9.193], [1.538, 8.068, 5.756], [9.853, 0.628, 8.024], [2.889, 5.972, 6.085], [6.051, 10.086, 5.903], [4.426, 6.49, 12.26], [1.192, 1.916, 9.398], [4.785, 4.361, 5.18], [3.535, 10.7, 12.143], [1.872, 4.513, 9.763], [4.297, 9.49, 12.931], [0.221, 0.607, 9.38], [9.567, 6.902, 5.536], [9.847, 3.896, 9.905], [7.136, 9.653, 11.779], [7.412, 6.701, 11.176], [9.976, 4.324, 5.504], [4.895, 9.647, 8.225], [7.15, 6.618, 8.137], [6.222, 2.207, 5.343], [4.636, 4.251, 15.698], [1.266, 7.11, 10.24], [7.487, 4.775, 5.071], [0.604, 3.731, 7.628], [3.409, 4.463, 6.063], [5.507, 8.925, 6.906], [6.265, 3.812, 5.629], [5.596, 2.509, 10.66], [3.935, 8.039, 12.358], [0.049, 7.833, 7.926], [9.228, 2.975, 12.198], [2.859, 7.511, 6.525], [8.342, 5.449, 11.645], [9.984, 9.557, 5.925], [8.069, 0.357, 12.345], [9.77, 0.587, 6.418], [7.751, 5.211, 27.918], [0.758, 10.462, 27.925], [6.002, 11.876, 28.403], [2.502, 2.816, 29.932], [-0.814, 4.564, 25.838], [3.951, 9.212, 22.435], [3.631, 5.639, 20.904], [4.253, 3.963, 29.506], [4.785, 10.308, 23.954], [2.383, 7.019, 26.394], [2.507, 10.507, 29.883], [9.336, 11.401, 24.45], [9.706, 6.57, 16.365], [0.755, 7.74, 28.115], [6.004, 8.067, 29.927], [-0.96, 7.202, 26.339], [6.003, 6.626, 28.402], [0.754, 5.212, 27.921], [3.87, 7.364, 21.689], [4.256, 5.209, 27.919], [2.503, 11.875, 28.407], [6.033, 8.33, 26.192], [7.753, 10.46, 27.921], [4.087, 3.445, 26.073], [-0.995, 8.067, 29.93], [4.252, 2.489, 28.118], [6.004, 2.817, 29.928], [7.781, 2.411, 24.516], [-0.861, 6.174, 24.511], [0.841, 7.296, 24.408], [7.752, 3.964, 29.503], [2.505, 5.258, 29.877], [2.449, 4.51, 25.453], [0.756, 9.211, 29.507], [0.754, 2.49, 28.117], [-0.997, 2.818, 29.93], [2.505, 8.065, 29.928], [2.532, 2.129, 26.382], [1.804, 2.71, 21.887], [5.724, 9.396, 21.337], [-0.996, 11.877, 28.406], [2.504, 6.626, 28.402], [7.968, 8.703, 25.72], [3.74, 8.095, 24.215], [0.858, 3.135, 25.655], [2.683, 6.372, 24.497], [6.169, 7.109, 23.212], [5.164, 4.81, 22.369], [6.058, 3.688, 26.525], [4.254, 9.212, 29.503], [0.754, 3.963, 29.505], [-0.997, 10.508, 29.881], [4.49, 9.573, 25.85], [2.494, 9.664, 25.954], [2.321, 12.128, 19.35], [7.754, 2.487, 28.115], [0.909, 8.56, 26.114], [4.252, 10.461, 27.919], [6.01, 11.872, 24.275], [5.564, 11.464, 26.198], [4.254, 7.738, 28.113], [9.19, 3.912, 16.455], [6.001, 10.509, 29.878], [5.494, 5.642, 19.878], [6.004, 5.26, 29.88], [2.482, 5.357, 22.697], [-0.999, 5.259, 29.877], [-0.997, 6.627, 28.403], [7.754, 9.212, 29.506], [7.754, 7.739, 28.116], [-0.666, 9.761, 25.631], [7.987, 3.542, 26.148], [7.487, 5.084, 24.534], [5.967, 5.542, 23.694], [8.156, 10.027, 20.114], [0.58, 4.888, 21.94], [7.694, 4.287, 22.038], [2.795, 8.378, 18.666], [5.15, 2.899, 16.679], [3.792, 8.94, 17.413], [5.343, 6.113, 17.239], [0.413, 9.64, 21.706], [-0.413, 3.773, 21.163], [4.755, 5.645, 24.955], [1.783, 10.683, 16.444], [0.938, 8.753, 14.773], [3.219, 6.8, 15.748], [8.529, 5.415, 16.609], [5.929, 3.768, 18.035], [3.824, 11.338, 21.59], [0.387, 10.952, 20.666], [0.603, 1.795, 24.319], [6.542, 9.688, 19.797], [7.716, 5.645, 18.233], [6.376, 12.311, 22.124], [5.862, 11.0, 18.968], [4.802, 6.365, 15.525], [5.599, 7.791, 15.215], [7.511, 10.339, 24.605], [3.161, 6.704, 19.057], [1.95, 9.606, 22.584], [-0.46, 6.237, 22.213], [8.325, 7.592, 24.182], [3.976, 3.503, 20.43], [3.266, 1.938, 12.781], [3.512, 2.171, 14.391], [0.209, 8.236, 20.811], [2.052, 2.831, 12.058], [5.826, 6.398, 11.434], [0.383, 4.428, 23.719], [3.045, 9.312, 20.091], [9.096, 12.232, 22.391], [-0.793, 9.812, 22.94], [7.308, 5.58, 15.431], [1.183, 8.494, 18.181], [0.457, 5.189, 11.864], [-1.021, 1.98, 26.333], [4.726, 2.884, 24.323], [4.708, 5.838, 13.722], [1.6, 5.247, 20.498], [7.834, 2.643, 21.609], [7.927, 2.514, 19.942], [6.438, 8.295, 18.816], [1.948, 10.079, 14.942], [2.973, 2.126, 20.807], [1.435, 11.205, 13.763]]}, "run_times": ["melt and quench of 2 cells with the learned potential PET-MAD, 64 runs (198 atoms): 2,517 to 8,341 s each on 4 vCPUs (AMD EPYC, Intel Xeon).", "r²SCAN relaxation, 91 runs (198 atoms): 390 to 1,770 s each on 16 vCPUs (AMD EPYC, Intel Xeon).", "HSE06 single point (198 atoms): 1,706 s on 16 vCPUs (AMD EPYC).", "r²SCAN relaxation, 2 runs (198 atoms): 1,779 to 1,845 s each on 16 vCPUs (AMD EPYC, Intel Xeon)."]}